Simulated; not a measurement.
{"material": "Im-3m K(110) on Immm Nb₃B₄(001)", "family": "joints between two conductors", "design": {"substrate": "Nb3B4", "film": "K", "fit": 1}, "method": "One abrupt interface between two stoichiometric slabs in vacuum, at 0 K, with the film strained to the substrate. Indices are on the axes of each space group's standard setting. Each crystal was relaxed beforehand in r²SCAN+rVV10 in VASP. The learned potential PET-MAD ranked its faces and endings, and with D3 chose the arrangement, and but for magnetic metals and some other magnets set the film's thinning and inner displacements and each slab's far face, which DFT holds as they are. r²SCAN+rVV10 in our DFT code (PAW, 480 eV, dipole correction) relaxed up to 6 Å on each side of the interface, and the same atoms of each slab alone, for up to three pairs of endings. The values are those of the pair with the highest work of separation less the cost of its two cuts, which is the potential's less what the bare slabs gain in DFT.", "check_against_measurements": {"summary": "The works were compared with published values for 30 pairs. The 6 pairs of solid elements, whose values rest on estimated surface energies, were 0.27 J/m² off (root mean square), but the 24 of a metal on a carbide, nitride or boride, mostly measured as liquid drops and then raised by 28% (the median by which the solid metals' calculated surface energies exceed their liquids' measured surface tensions), were 1.3 J/m² too high on average, and their differences hardly beat predicting none (1.15 against 1.26 J/m²). The work functions of 41 faces, nearly all of elements, were 0.31 eV off, and 0.11 eV too low on average. Works between other compounds, and the distance, are unchecked. About a fifth of the library was added after this comparison: most of its magnets, ordered alloys and semimetals, every crystal of over 24 atoms, and those with Pr, Nd or a noble gas.", "properties": {"work of separation": {"bar": "missed, with an error in a change of 1.18 J/m², against a bar of 0.45 and 1.44 for predicting no change", "least_change_taken_as_resolved": "1.45 J/m²"}, "contact potential": {"bar": "missed, with an error in a change of 0.41 eV, against a bar of 0.30 and 0.82 for predicting no change", "least_change_taken_as_resolved": "0.45 eV"}}}, "warnings": ["Nothing tests how far the two crystals would react in time, or whether this interface could be grown. Other faces, endings or oxygen contents can give very different values."], "substrate": {"formula": "Nb3B4", "space_group": "Immm", "lattice_lengths_A": [3.141, 3.298, 14.069], "face": "(001)", "cells_in_the_ending": 1, "outer_planes_before_relaxing": "Nb, B at 0.7 Å, B at 1.7 Å, Nb at 2.6 Å", "on_the_relaxed_bare_face": "each element's outermost atom lies at a depth of 0.0 Å for Nb and 0.7 Å for B", "bare_work_function_eV": 4.05}, "film": {"formula": "K", "space_group": "Im-3m", "lattice_lengths_A": [5.304, 5.304, 5.304], "face": "(110)", "cells_in_the_ending": 1, "outer_planes_before_relaxing": "K, K at 3.8 Å", "note": "The lattice lengths are the unstrained crystal's, and the bare levels the strained film's.", "bare_work_function_eV": 2.4}, "fit": "5 cells of K(110) on 10 of Nb₃B₄(001), with [1-1-3] along [110], in 103.6 Å² and 160 atoms; the film is strained by +4.2% and −0.1% in the plane and −1.1% along its normal", "values": {"work_of_separation_J_per_m2": 0.82, "shortest_distance_across_A": 3.48, "contact_potential_eV": -1.65}, "standard_errors": {}, "definitions": {"work_of_separation_J_per_m2": "The energy to part the interface into two relaxed slabs, with the film still strained.", "shortest_distance_across_A": "The shortest distance between an atom of the substrate and one of the film.", "contact_potential_eV": "The film's work function less the substrate's, on the bare faces that join."}, "search": ["the learned potential PET-MAD, with D3's dispersion, relaxed 32 placings, and has a work of separation of 0.60 J/m² for this one", "Nb₃B₄ ends, before relaxing and in one cell of its face, in Nb, B at 0.7 Å, B at 1.7 Å, Nb at 2.6 Å"], "other_endings": [], "bonding": "shortest distance across 3.48 Å (K–Nb, the film's atom first); contacts within 1.17 times their covalent radii and 0.7 Å of both atoms' shortest: K–Nb 11.6 per nm² at 3.48–4.08 Å", "structure": {"cell_A": [[6.282, 6.596, 0.0], [-6.282, 9.895, 0.0], [0.0, 0.0, 40.32]], "symbols": "Nb B B Nb B B Nb Nb B B Nb B B Nb Nb B B Nb B B Nb Nb B B Nb B B Nb Nb B B Nb B B Nb Nb B B Nb B B Nb Nb B B Nb B B Nb Nb B B Nb B B Nb Nb B B Nb B B Nb Nb B B Nb B B Nb Nb B B Nb B B Nb Nb B B Nb B B Nb Nb B B Nb B B Nb Nb B B Nb B B Nb Nb B B Nb B B Nb Nb B B Nb B B Nb Nb B B Nb B B Nb Nb B B Nb B B Nb Nb B B Nb B B Nb Nb B B Nb B B Nb K K K K K K K K K K K K K K K K K K K K", "substrate_atoms": 140, "positions_from_the_learned_potential_A": [[-3.14, 8.24, 7.0], [-1.57, 9.89, 7.71], [-3.14, 9.89, 8.65], [-1.57, 8.24, 9.55], [-0.0, 9.89, 10.45], [-1.57, 6.6, 11.4], [-0.0, 8.25, 12.13], [-1.57, 9.89, 13.96], [-3.14, 8.25, 14.69], [-1.57, 8.24, 15.65], [-3.15, 6.6, 16.54], [-1.57, 8.25, 17.46], [-0.0, 8.24, 18.4], [-1.57, 6.6, 19.1], [-3.14, 11.54, 7.0], [-1.57, 13.19, 7.71], [3.14, 3.3, 8.65], [-1.57, 11.54, 9.55], [-0.0, 13.19, 10.45], [-1.57, 9.9, 11.4], [-0.0, 11.54, 12.13], [-1.57, 13.19, 13.96], [-3.14, 11.54, 14.7], [-1.57, 11.54, 15.65], [-3.13, 9.89, 16.54], [-1.57, 11.53, 17.47], [0.0, 11.54, 18.41], [-1.58, 9.88, 19.13], [-0.0, 1.65, 7.0], [1.57, 3.29, 7.71], [-0.0, 3.3, 8.65], [1.57, 1.65, 9.55], [3.14, 3.3, 10.45], [-4.71, 9.9, 11.4], [-3.14, 11.54, 12.13], [1.57, 3.3, 13.96], [-0.0, 1.65, 14.7], [-4.71, 11.54, 15.65], [6.27, 6.6, 16.54], [-4.71, 11.54, 17.46], [-3.14, 11.54, 18.4], [-4.71, 9.89, 19.1], [-0.0, 4.95, 7.0], [1.57, 6.59, 7.71], [-0.0, 6.59, 8.65], [1.57, 4.95, 9.55], [3.14, 6.6, 10.45], [1.57, 3.3, 11.4], [3.14, 4.95, 12.13], [1.57, 6.6, 13.96], [0.0, 4.95, 14.7], [1.57, 4.95, 15.65], [0.0, 3.3, 16.55], [1.57, 4.95, 17.47], [3.14, 4.95, 18.41], [1.57, 3.29, 19.11], [-0.0, 8.24, 7.0], [1.57, 9.89, 7.71], [-0.0, 9.89, 8.65], [1.57, 8.24, 9.55], [3.14, 9.89, 10.45], [1.57, 6.6, 11.4], [3.14, 8.25, 12.13], [1.57, 9.89, 13.96], [0.0, 8.25, 14.7], [1.57, 8.25, 15.65], [0.01, 6.6, 16.53], [1.57, 8.24, 17.47], [3.14, 8.25, 18.41], [1.57, 6.6, 19.13], [-0.0, 11.54, 7.0], [1.57, 13.19, 7.71], [-0.0, 13.19, 8.65], [1.57, 11.54, 9.55], [-3.14, 6.6, 10.45], [1.57, 9.9, 11.4], [3.14, 11.54, 12.13], [1.57, 13.19, 13.96], [-0.0, 11.54, 14.7], [1.57, 11.54, 15.65], [0.0, 9.9, 16.55], [1.57, 11.55, 17.47], [-3.14, 4.95, 18.4], [1.58, 9.9, 19.11], [-0.0, 14.84, 7.0], [-4.71, 9.89, 7.71], [6.28, 6.59, 8.65], [-4.71, 8.24, 9.55], [-3.14, 9.89, 10.45], [1.57, 13.19, 11.4], [-3.14, 8.25, 12.13], [-4.71, 9.89, 13.96], [-0.0, 14.84, 14.7], [-4.71, 8.25, 15.65], [0.0, 13.19, 16.55], [-4.71, 8.24, 17.46], [-3.14, 8.24, 18.4], [1.58, 13.2, 19.13], [3.14, 4.95, 7.0], [4.71, 6.59, 7.71], [3.14, 6.59, 8.65], [4.71, 4.95, 9.55], [6.28, 6.6, 10.45], [-1.57, 13.19, 11.4], [-0.0, 14.84, 12.13], [4.71, 6.6, 13.96], [3.14, 4.95, 14.7], [4.71, 4.95, 15.65], [-3.14, 13.19, 16.54], [4.71, 4.95, 17.47], [0.0, 14.84, 18.4], [-1.57, 13.19, 19.11], [3.14, 8.24, 7.0], [-1.57, 3.29, 7.71], [3.14, 9.89, 8.65], [4.71, 8.24, 9.55], [-0.0, 3.3, 10.45], [4.71, 6.6, 11.4], [-0.0, 1.65, 12.13], [-1.57, 3.3, 13.96], [3.14, 8.24, 14.7], [4.71, 8.25, 15.65], [3.14, 6.6, 16.56], [4.71, 8.24, 17.47], [0.0, 1.64, 18.41], [4.72, 6.59, 19.13], [3.14, 11.54, 7.0], [-1.57, 6.59, 7.71], [-3.14, 6.59, 8.65], [-1.57, 4.95, 9.55], [-0.0, 6.6, 10.45], [-1.57, 3.3, 11.4], [-0.0, 4.95, 12.13], [-1.57, 6.6, 13.96], [3.14, 11.54, 14.7], [-1.57, 4.95, 15.65], [3.14, 9.89, 16.55], [-1.57, 4.95, 17.46], [0.0, 4.95, 18.41], [-1.56, 3.3, 19.11], [1.47, 7.31, 33.32], [3.98, 8.3, 29.62], [1.16, 7.76, 25.98], [3.51, 8.74, 22.41], [-2.3, 9.95, 33.32], [0.21, 10.94, 29.62], [-2.52, 10.47, 26.01], [-0.05, 11.54, 22.43], [0.21, 2.69, 33.32], [2.72, 3.68, 29.62], [0.01, 3.19, 25.87], [2.75, 4.47, 22.39], [2.72, 11.93, 33.32], [-1.05, 6.32, 29.62], [2.55, 12.43, 25.96], [-1.38, 6.78, 22.26], [-1.04, 14.57, 33.32], [-4.81, 8.96, 29.62], [-1.17, 15.11, 25.99], [-4.89, 9.68, 22.3]], "relaxed_positions_A": [[-3.14, 8.24, 7.0], [-1.57, 9.89, 7.71], [-3.14, 9.89, 8.65], [-1.57, 8.24, 9.55], [-0.0, 9.89, 10.45], [-1.57, 6.6, 11.4], [0.0, 8.25, 12.13], [-1.57, 9.89, 13.96], [-3.14, 8.25, 14.7], [-1.57, 8.25, 15.66], [-3.14, 6.6, 16.56], [-1.57, 8.25, 17.5], [-0.0, 8.25, 18.41], [-1.58, 6.59, 19.11], [-3.14, 11.54, 7.0], [-1.57, 13.19, 7.71], [3.14, 3.3, 8.65], [-1.57, 11.54, 9.55], [-0.0, 13.19, 10.45], [-1.57, 9.9, 11.4], [0.0, 11.54, 12.13], [-1.57, 13.19, 13.96], [-3.14, 11.54, 14.7], [-1.57, 11.54, 15.67], [-3.14, 9.89, 16.56], [-1.57, 11.54, 17.51], [0.0, 11.54, 18.44], [-1.58, 9.88, 19.15], [-0.0, 1.65, 7.0], [1.57, 3.29, 7.71], [-0.0, 3.3, 8.65], [1.57, 1.65, 9.55], [3.14, 3.3, 10.45], [-4.71, 9.9, 11.4], [-3.14, 11.54, 12.13], [1.57, 3.3, 13.96], [-0.0, 1.65, 14.7], [-4.71, 11.54, 15.66], [6.28, 6.6, 16.56], [-4.71, 11.54, 17.49], [-3.14, 11.55, 18.4], [-4.71, 9.9, 19.11], [-0.0, 4.95, 7.0], [1.57, 6.59, 7.71], [-0.0, 6.59, 8.65], [1.57, 4.95, 9.55], [3.14, 6.6, 10.45], [1.57, 3.3, 11.4], [3.14, 4.95, 12.13], [1.57, 6.6, 13.96], [0.0, 4.95, 14.7], [1.57, 4.95, 15.67], [0.0, 3.3, 16.56], [1.57, 4.95, 17.51], [3.14, 4.95, 18.43], [1.56, 3.28, 19.13], [-0.0, 8.24, 7.0], [1.57, 9.89, 7.71], [-0.0, 9.89, 8.65], [1.57, 8.24, 9.55], [3.14, 9.89, 10.45], [1.57, 6.6, 11.4], [3.14, 8.25, 12.13], [1.57, 9.89, 13.96], [0.0, 8.25, 14.7], [1.57, 8.25, 15.67], [0.0, 6.6, 16.56], [1.57, 8.24, 17.51], [3.15, 8.24, 18.43], [1.56, 6.61, 19.15], [-0.0, 11.54, 7.0], [1.57, 13.19, 7.71], [-0.0, 13.19, 8.65], [1.57, 11.54, 9.55], [-3.14, 6.6, 10.45], [1.57, 9.9, 11.4], [3.14, 11.54, 12.13], [1.57, 13.19, 13.96], [0.0, 11.54, 14.7], [1.57, 11.54, 15.67], [0.0, 9.9, 16.57], [1.57, 11.55, 17.51], [-3.14, 4.95, 18.4], [1.57, 9.89, 19.13], [-0.0, 14.84, 7.0], [-4.71, 9.89, 7.71], [6.28, 6.59, 8.65], [-4.71, 8.24, 9.55], [-3.14, 9.89, 10.45], [1.57, 13.19, 11.4], [-3.14, 8.25, 12.13], [-4.71, 9.89, 13.96], [-0.0, 14.84, 14.7], [-4.71, 8.24, 15.66], [0.0, 13.19, 16.57], [-4.71, 8.24, 17.5], [-3.14, 8.25, 18.4], [1.58, 13.21, 19.15], [3.14, 4.95, 7.0], [4.71, 6.59, 7.71], [3.14, 6.59, 8.65], [4.71, 4.95, 9.55], [6.28, 6.6, 10.45], [-1.57, 13.19, 11.4], [0.0, 14.84, 12.13], [4.71, 6.6, 13.96], [3.14, 4.95, 14.7], [4.71, 4.95, 15.67], [-3.14, 13.19, 16.56], [4.71, 4.95, 17.51], [0.0, 14.84, 18.41], [-1.57, 13.2, 19.13], [3.14, 8.24, 7.0], [-1.57, 3.29, 7.71], [3.14, 9.89, 8.65], [4.71, 8.24, 9.55], [-0.0, 3.3, 10.45], [4.71, 6.6, 11.4], [0.0, 1.65, 12.13], [-1.57, 3.3, 13.96], [3.14, 8.24, 14.7], [4.71, 8.24, 15.67], [3.14, 6.6, 16.57], [4.71, 8.24, 17.52], [-0.0, 1.65, 18.4], [4.73, 6.58, 19.15], [3.14, 11.54, 7.0], [-1.57, 6.59, 7.71], [-3.14, 6.59, 8.65], [-1.57, 4.95, 9.55], [-0.0, 6.6, 10.45], [-1.57, 3.3, 11.4], [0.0, 4.95, 12.13], [-1.57, 6.6, 13.96], [3.14, 11.54, 14.7], [-1.57, 4.95, 15.66], [3.14, 9.89, 16.56], [-1.57, 4.95, 17.49], [0.0, 4.95, 18.4], [-1.56, 3.32, 19.13], [1.36, 7.63, 33.7], [3.87, 8.62, 30.0], [1.31, 7.77, 26.32], [3.55, 8.71, 22.37], [-2.41, 10.27, 33.7], [0.1, 11.26, 30.0], [-2.44, 10.42, 26.25], [0.0, 11.5, 22.31], [0.1, 3.01, 33.7], [2.61, 4.0, 30.0], [0.04, 3.15, 26.14], [2.75, 4.42, 22.38], [2.62, 12.24, 33.7], [-1.16, 6.64, 30.0], [2.51, 12.39, 26.25], [-1.17, 6.87, 22.55], [-1.15, 14.88, 33.7], [-4.92, 9.28, 30.0], [-1.24, 15.03, 26.33], [-5.12, 9.42, 22.56]], "largest_force_eV_per_A": 0.03}, "run_times": ["structure search with the learned potential PET-MAD and D3 (160 atoms): 197 s on 16 vCPUs (AMD EPYC).", "r²SCAN+rVV10 relaxation of a slab in our DFT code, 3 runs (20 to 160 atoms): 30 to 3,624 s each on 16 vCPUs (Intel Xeon).", "r²SCAN+rVV10 single point of a slab in our DFT code, 2 runs (20 to 160 atoms): 48 to 3,831 s each on 16 vCPUs (Intel Xeon).", "r²SCAN+rVV10 relaxation of a slab in our DFT code (140 atoms): 201 s on 16 vCPUs (Intel Xeon).", "r²SCAN+rVV10 single point of a slab in our DFT code (140 atoms): 338 s on 16 vCPUs (Intel Xeon)."]}